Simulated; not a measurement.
{"what": "The least recoil energy that knocks In off a surface, as in sputtering and in the ion step of plasma atomic layer etching", "surface": "fluorinated bixbyite In₂O₃(111), with 3.4 bridging F per nm²", "kick": "It's given to the In atom, along the outward normal.", "series": "Other records change the material, its ending, the modifier, its coverage, the kicked atoms or the angle.", "method": "Born–Oppenheimer molecular dynamics in plane-wave PAW DFT, with r²SCAN in VASP, a cutoff of 400 eV and no dipole correction. It has Γ alone, Gaussian smearing of 0.08 eV, whose free energy it follows, and the PAW files F, In_d and O.", "search": "The kicked atoms are given one common velocity, and the rest start still, at 0 K. Velocity Verlet moves them on VASP's forces, with no thermostat and a time step that keeps each move under about 0.1 Å. As bonds stretch, the electrons are solved again from spin-polarised starts, and a lower state is taken. A trial near the threshold then goes back to about where that state became the lower. The energy that it still gains is added to the outward motion of the kicked atoms and their ligands. A trial ends once the leading atom has turned back, or has come clear, with whatever it carries, by 2.5 Å more than the covalent radii's sum and at least 4 Å, or by 0.8 Å less once it's over the whole slab and pulled by under 0.2 eV/Å. One that does neither in 1.6 ps or 700 steps, or that nears the slab's next image, counts as not leaving. One that is clear counts as leaving if it has energy to spare. That is its kinetic energy along the normal, less the binding that remains and the numerical drift of the total energy, of which a hot molecule, or one with atoms that weren't kicked, is charged only its rise's share. The binding comes from the slab and the fragment calculated apart, each neutral and as it stands. Kicks are tried until one that takes it off and one that doesn't lie within 6%. That assumes that a stronger kick never does less, which can fail where the atom runs into others or can take them with it. Where that seemed likely, a weaker kick was tried too.", "limits": "This is one site and one direction, and counts only the first flight. What leaves is taken to be neutral, and the electrons stay in their lowest state that was found. Their total spin is free to change, which a real flight may be too quick for, and would then cost more. There are no vibrations, which would spread the threshold, and no spin–orbit coupling, which would lower it for a heavy open-shell atom. It isn't the ion energy at which sputtering begins, since an ion passes on only part of its energy, and that has to be turned outwards.", "check_against_measurements": "Three thresholds in r²SCAN were checked against electron-beam damage. A threshold's largest part is the energy to free an atom, which was checked by 24 elements' cohesive energies, without zero-point or spin–orbit terms. In r²SCAN those are a mean of 0.36 eV (6%) off, and the differences between elements 0.51 eV (25%), of which 94% have the right sign. The three thresholds meet the marks that were set beforehand, and those differences miss theirs, of 20%. Neither check has a surface of this sort, so it's unchecked.", "slab": "In₄₈F₁₂O₆₆, over 178 Å². The slab was cut from the bulk crystal, with 3 trilayers, of which the lowest is held. Some of the top layer's O were each exchanged for two F, at places that were sought with the learned potential PET-MAD and ranked in r²SCAN+rVV10. Its back has the same ending, which is held too. Its lattice is r²SCAN+rVV10's, from our DFT code. Its free atoms were relaxed in r²SCAN in VASP, to a largest force of 0.04 eV/Å.", "threshold_in_r²SCAN": {"eV": 10.1, "between_eV": [9.924, 10.31], "found": "as the middle of those two kicks, to within 1.9%", "the_In_leaves_just_above_it_as": "InF₃"}, "the_kicked_atoms": {"about": "In r²SCAN, before the kick. Bonds are judged by distance, up to 1.25 times the covalent radii's sum, but none is counted between a compound's cations, and only one for an H on a non-metal. Bader's charges scatter by about 0.1 e between like atoms.", "kicked_mass_Da": 114.8, "depth_of_the_In_under_the_highest_atom_Å": 1.5, "bonds_to_the_rest_Å": {"In–O": [2.11, 2.11, 2.11], "In–F": [2.22, 2.22, 2.22]}, "in_the_way": "Going straight, a kicked In would pass 1.88 Å from F 122. They're 2.22 Å apart at rest, and their covalent radii sum to 1.99. That atom is carried off too.", "Bader_charges_e": {"the_kicked_In": 2.0, "mean_of_the_atoms_that_hold_it": {"F": -0.78, "O": -1.27}}, "the_slab's_gap_on_these_k_points_eV": 1.75}, "frozen_removal_energy": {"about": "The energy to take the kicked atoms far away with every atom frozen, theirs and the slab's, as single points on the r²SCAN structure. The slab and the free atoms are each neutral, and each the lowest that a few starting spins led to. The other methods start from r²SCAN's electronic states, and only rVV10 has long-range dispersion. Nothing relaxes, so it's more than a desorption energy.", "eV": {"r²SCAN": 12.57, "r²SCAN+rVV10": 12.9, "PBEsol": 12.45, "RPBE": 10.44, "HSE06": 12.48}, "the_methods": "agree that it costs energy", "spread_eV": 2.45, "spread_%_of_r²SCAN's": 19.5, "moments_in_r²SCAN_μB": {"free In": 1, "the slab that is left": 3.0}}, "trials_in_r²SCAN": [{"kick_eV": 9.552, "outcome": "the In turned back", "after_fs": 300, "steps_calculated": 111, "highest_rise_Å": 3.63, "gained_by_changes_of_spin_state_eV": 0.01, "drift_of_the_total_energy_%_of_the_kick": 2.2}, {"kick_eV": 9.924, "outcome": "the In turned back", "after_fs": 348, "steps_calculated": 119, "highest_rise_Å": 4.01, "gained_by_changes_of_spin_state_eV": 0.02, "drift_of_the_total_energy_%_of_the_kick": 2.6}, {"kick_eV": 10.31, "outcome": "InF₃ leaves", "after_fs": 299, "steps_calculated": 103, "highest_rise_Å": 4.42, "kinetic_energy_along_the_normal_eV": 0.29, "binding_that_remains_eV": 0.1, "spare_eV": 0.04, "drift_of_the_total_energy_%_of_the_kick": 2.9}, {"kick_eV": 11.12, "outcome": "InF₃ leaves", "after_fs": 198, "steps_calculated": 70, "highest_rise_Å": 4.18, "kinetic_energy_along_the_normal_eV": 1.33, "binding_that_remains_eV": 0.2, "spare_eV": 0.98, "drift_of_the_total_energy_%_of_the_kick": 2.0}, {"kick_eV": 12.94, "outcome": "InF₃ leaves", "after_fs": 155, "steps_calculated": 57, "highest_rise_Å": 4.2, "kinetic_energy_along_the_normal_eV": 3.11, "binding_that_remains_eV": 0.19, "spare_eV": 2.81, "gained_by_changes_of_spin_state_eV": 0.03, "drift_of_the_total_energy_%_of_the_kick": 1.0}, {"kick_eV": 15.55, "outcome": "InF₃ leaves", "after_fs": 180, "steps_calculated": 74, "highest_rise_Å": 5.0, "kinetic_energy_along_the_normal_eV": 2.22, "binding_that_remains_eV": 0.27, "spare_eV": 1.89, "gained_by_changes_of_spin_state_eV": 0.01, "drift_of_the_total_energy_%_of_the_kick": 0.5}, {"kick_eV": 17.9, "outcome": "InF₃ leaves", "after_fs": 175, "steps_calculated": 77, "highest_rise_Å": 5.48, "kinetic_energy_along_the_normal_eV": 3.71, "binding_that_remains_eV": 0.21, "spare_eV": 3.4, "gained_by_changes_of_spin_state_eV": 0.14, "drift_of_the_total_energy_%_of_the_kick": 0.7}], "the_slowest_flight_that_left": {"about": "In r²SCAN, after the kick of 10.31 eV. The rise, the kinetic energy and the pull are along the normal, for the centre of mass of the kicked atoms with any ligands that hung on them, less any that have broken away. Their moment is that within the PAW spheres, which hold only part of it.", "columns": ["fs", "rise_Å", "kinetic_energy_eV", "the_cell's_potential_energy_eV", "pull_back_eV_per_Å", "moment_μB"], "rows": [[14.11, 0.57, 8.7, 1.41, 5.0, 0.0], [26.6, 1.01, 6.37, 2.78, 5.12, 0.0], [44.17, 1.53, 3.93, 4.64, 4.44, 0.0], [68.17, 2.04, 1.91, 6.43, 3.21, 0.0], [101.17, 2.52, 0.83, 7.02, 0.96, 0.0], [140.17, 3.0, 1.11, 7.8, -0.27, 0.0], [179.17, 3.52, 0.93, 8.89, 1.17, 0.0], [224.17, 4.02, 0.74, 8.34, 1.68, 0.0]], "hardest_pull_eV_per_Å": 5.39, "at_a_rise_of_Å": 0.84, "as_InF₃_comes_clear": {"angle_from_the_normal_deg": 2, "kinetic_energy_of_its_sideways_motion_eV": 0.0, "kinetic_energy_of_its_rotation_and_vibration_eV": 0.31, "kinetic_energy_of_the_slab_eV": 1.0, "largest_move_of_an_atom_of_the_slab_Å": 0.21}}, "least_energy_of_a_particle_that_could_give_the_kick": {"about": "By the kinematics of one elastic head-on collision, from the r²SCAN threshold. They hold only for one direct hit from behind the atom, as by an electron that has crossed a thin foil, and aren't thresholds for a plasma's ions.", "an_ion_eV": {"He": 77.7, "Ne": 19.9, "Ar": 13.2, "Kr": 10.4, "Xe": 10.2}, "an_electron_keV": 385.0}, "tests_of_the_method": {"The frozen removal energy in r²SCAN on a shifted 2×2 mesh": {"eV": 12.6, "difference_eV": 0.03, "difference_%": 0.2}}, "structure": {"about": "In Å, with atoms counted from 0.", "cell": [[14.324, 0.0, 0.0], [-7.162, 12.405, 0.0], [0.0, 0.0, 22.6]], "symbols": ["F", "F", "F", "F", "F", "F", "O", "O", "O", "O", "O", "O", "O", "O", "O", "In", "In", "In", "In", "In", "In", "In", "In", "In", "In", "In", "In", "In", "In", "In", "In", "O", "O", "O", "O", "O", "O", "O", "O", "O", "O", "O", "O", "O", "O", "O", "O", "O", "O", "O", "O", "O", "O", "O", "O", "In", "In", "In", "In", "In", "In", "In", "In", "In", "In", "In", "In", "In", "In", "In", "In", "O", "O", "O", "O", "O", "O", "O", "O", "O", "O", "O", "O", "O", "O", "O", "O", "O", "O", "O", "O", "O", "O", "O", "O", "In", "In", "In", "In", "In", "In", "In", "In", "In", "In", "In", "In", "In", "In", "In", "In", "O", "O", "O", "O", "O", "O", "O", "O", "O", "F", "F", "F", "F", "F", "F"], "positions": [[5.206, 8.733, 2.0], [12.12, 3.526, 2.0], [4.151, 0.143, 2.001], [1.662, 9.144, 2.285], [-1.592, 9.274, 2.285], [-0.077, 6.39, 2.285], [0.23, 12.391, 2.653], [3.451, 6.006, 2.653], [-3.689, 6.41, 2.653], [7.274, 6.145, 2.839], [8.844, 3.03, 2.839], [5.36, 3.228, 2.839], [8.93, 9.038, 2.889], [10.521, 0.148, 2.889], [2.026, 3.216, 2.889], [3.485, 8.084, 3.189], [-1.586, 11.382, 3.19], [-1.907, 5.341, 3.19], [5.366, 5.315, 3.258], [9.079, 5.097, 3.258], [7.034, 1.99, 3.258], [10.812, 2.217, 3.339], [6.994, 8.256, 3.339], [3.672, 1.93, 3.34], [-0.003, 8.269, 3.432], [1.789, 11.287, 3.535], [1.715, 5.209, 3.535], [-3.512, 8.311, 3.536], [-5.401, 10.977, 3.654], [5.042, 11.591, 3.654], [0.352, 2.24, 3.654], [12.827, 1.309, 3.797], [6.772, 10.455, 3.797], [1.878, 0.639, 3.798], [3.502, 10.012, 4.106], [-3.265, 10.432, 4.107], [-0.246, 4.362, 4.107], [5.2, 7.438, 4.201], [5.278, 0.785, 4.202], [11.001, 4.179, 4.202], [1.661, 7.307, 4.317], [-0.001, 10.191, 4.318], [-1.668, 7.31, 4.318], [7.315, 2.242, 5.343], [5.44, 4.944, 5.343], [8.718, 5.217, 5.343], [10.549, 1.846, 5.556], [3.481, 2.341, 5.555], [7.445, 8.213, 5.557], [1.931, 4.874, 5.725], [-3.91, 8.291, 5.726], [1.971, 11.643, 5.726], [0.288, 2.02, 5.845], [5.263, 11.647, 5.846], [-5.562, 11.14, 5.845], [10.494, 4.055, 6.22], [5.423, 1.284, 6.221], [5.559, 7.062, 6.22], [6.885, 10.179, 6.18], [2.06, 0.874, 6.178], [12.531, 1.349, 6.181], [7.156, 4.134, 6.396], [-0.005, 4.139, 6.332], [3.574, 10.332, 6.331], [-3.58, 10.335, 6.331], [3.82, 4.212, 6.503], [8.756, 1.206, 6.505], [8.897, 6.981, 6.505], [1.785, 6.924, 6.49], [0.271, 10.49, 6.49], [-2.061, 7.394, 6.49], [1.89, 9.024, 6.821], [-0.294, 6.254, 6.819], [-1.603, 9.532, 6.819], [-3.259, 12.371, 6.962], [5.179, 9.038, 6.965], [-1.929, 3.397, 6.964], [3.76, 6.425, 7.159], [10.843, 5.932, 7.16], [6.876, 0.046, 7.16], [5.596, 3.034, 7.418], [8.889, 3.331, 7.416], [6.988, 6.034, 7.418], [1.663, 0.974, 8.331], [7.171, 10.476, 8.333], [12.649, 0.957, 8.335], [3.332, 4.08, 8.514], [9.026, 7.476, 8.515], [9.12, 0.849, 8.516], [0.252, 3.928, 8.559], [-3.889, 10.218, 8.56], [3.631, 10.661, 8.559], [-1.872, 7.63, 8.867], [0.38, 10.211, 8.868], [1.489, 6.97, 8.869], [-0.351, 6.034, 9.022], [2.11, 9.087, 9.025], [-1.764, 9.691, 9.021], [-3.663, 12.354, 9.148], [-1.71, 3.058, 9.149], [5.367, 9.398, 9.15], [0.0, 0.0, 9.198], [10.649, 6.344, 9.374], [7.328, 0.008, 9.374], [3.503, 6.053, 9.375], [7.277, 6.283, 9.511], [5.237, 3.161, 9.512], [8.961, 2.958, 9.51], [1.893, 2.926, 9.5], [8.748, 9.3, 9.498], [10.84, 0.178, 9.499], [-2.017, 5.056, 9.812], [3.792, 8.132, 9.814], [-1.778, 11.624, 9.811], [8.964, 5.052, 9.93], [5.462, 5.238, 9.932], [7.052, 2.115, 9.931], [10.893, 2.252, 10.071], [3.662, 1.842, 10.071], [6.925, 8.309, 10.072], [0.058, 1.88, 10.384], [5.51, 11.503, 10.381], [-5.558, 11.425, 10.381], [-4.126, 8.145, 10.701], [2.173, 4.757, 10.702], [1.957, 11.904, 10.701]], "held_atoms": [0, 1, 2, 3, 4, 5, 6, 7, 8, 9, 10, 11, 12, 13, 14, 15, 16, 17, 18, 19, 20, 21, 22, 23, 24, 25, 26, 27, 28, 29, 30, 31, 32, 33, 34, 35, 36, 37, 38, 39, 40, 41, 42], "kicked_atoms": [101], "direction_of_the_kick": [0, 0, 1], "moves_of_over_0.2_Å_by_the_end_of_the_trial_at_10.31_eV": {"O 89": [-0.04, -0.05, 0.2], "O 90": [-0.02, 0.07, 0.2], "O 91": [0.07, -0.02, 0.19], "In 100": [0.1, -0.14, -0.11], "In 101": [0.02, -0.02, 4.42], "F 120": [1.24, -0.27, 2.9], "F 121": [-0.39, 1.2, 3.09], "F 122": [-0.85, -0.94, 2.66]}}, "run_times": ["r²SCAN relaxation in VASP (126 atoms): 1,113 s on 32 vCPUs (AMD EPYC).", "single point in VASP (r²SCAN), 9 runs (122 to 126 atoms): 167 to 1,250 s each on 32 vCPUs (AMD EPYC, Intel Xeon).", "single points of a free atom or molecule in VASP, in several spin states (r²SCAN), 6 runs (1 to 4 atoms): 41 to 281 s each on 16 vCPUs (AMD EPYC, Intel Xeon).", "a leg of a r²SCAN trajectory in VASP, 37 runs (126 atoms): 290 to 12,559 s each on 32 vCPUs (AMD EPYC, Intel Xeon).", "single points in VASP (r²SCAN, r²SCAN+rVV10, PBEsol, RPBE), 2 runs (125 to 126 atoms): 310 to 930 s each on 32 vCPUs (AMD EPYC, Intel Xeon).", "single points of a free atom or molecule in VASP, in several spin states (r²SCAN, r²SCAN+rVV10, PBEsol, RPBE) (1 atoms): 55 s on 16 vCPUs (AMD EPYC).", "r²SCAN single point in VASP, with Bader's charges by critic2 (126 atoms): 297 s on 32 vCPUs (AMD EPYC).", "single points in VASP (r²SCAN, HSE06), 2 runs (125 to 126 atoms): 1,625 to 4,818 s each on 32 vCPUs (AMD EPYC).", "single points of a free atom or molecule in VASP, in several spin states (r²SCAN, HSE06) (1 atoms): 49 s on 16 vCPUs (Intel Xeon)."]}